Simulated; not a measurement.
{"material": "amorphous SiO₂/largely crystalline HfO₂ with an oxide layer of 50% Ba and 50% Mg, at 10.9×10¹⁴ cations/cm²", "family": "thinner and thicker dipole layers between amorphous silica and largely crystalline hafnia", "design": {"dopant": "Ba", "codopant": "Mg", "share": 50, "cations": 12}, "added_cations_1e14_per_cm2": {"Ba": 5.44, "Mg": 5.44}, "method": "Learned potentials made this structure. NEP89 quenched the two films, and PET-MAD relaxed them, and then, with every mass set to 25 u, melted the middle of the stack at 5000 K, held it at 3200 K for 4.5 ps, cooled it to 1400 K in 9 ps and then to 100 K, and relaxed it. r²SCAN at 500 eV (PAW, Γ point, dipole correction) then relaxed it for up to 12 steps, towards 0.12 eV/Å. Atoms tagged 0 stayed where the potentials put them, and those tagged 2 moved as one body. The undoped stacks' and crystalline oxides' values were calculated beforehand in the DFT code, with the same PAW files. A threshold shift is the vacuum step of a blank, which is the same stack with a layer of HfO₂, less this stack's. The blank's layer has as many cations as this one. What HSE06 adds to the blank is taken from a blank with eight. No cell was tested for whether bonds still join the silica to the hafnia.", "check_against_measurements": "At this dose the method failed its check. With La, Al and Y, mean shifts from the blank were 0.37 V off, where predicting no shift gives 0.29, though the three came out in the measured order. From the stack with no layer, which wasn't the check's zero, they were 0.20 V off. The measured values were interpolated or scaled from other doses, and the other elements and quantities are unchecked at this one. No measured shift was compared for Ba. Measured with Mg alone, in other stacks: −0.2 V (Ritzenthaler et al., ICICDT 2015) and −0.5 V (Sato et al., VLSI Symposium 2008), both at unknown doses.", "limits": "There is no silicon channel, gate metal or fixed charge, and the layer was put at the interface by hand. The potentials have no explicit long-range electrostatics. PET-MAD's energies favour large dipoles more than r²SCAN's do, so it probably exaggerates differences between layers. The slab's free faces can set its gap. The melt's height is fixed by an assumed volume for each oxide, which the added thickness mostly repeats.", "note": "This is one small glass. Its step scatters from glass to glass by 0.6 to 1.2 V, depending on the layer, so only the mean of many is a prediction. A state's shares are as the DFT code divides it among the atoms, and another division would give other shares.", "zero_of_the_shifts": "The blank only adds HfO₂ to HfO₂, which should shift nothing, yet its vacuum step lies 0.41 ± 0.05 V from that of the stack with no layer, for an unknown cause. So the zero of these shifts is unsure by about that much, and those from the blank were mostly more negative than the measured ones.", "threshold_shift_of_all_cells_V": {"mean": -1.386, "standard_error": 0.094, "cells": 127, "mean_from_the_stack_with_no_layer": -0.976}, "r2SCAN": {"vacuum_step_hafnia_less_silica_eV": 1.278, "slab_gap_eV": 2.922, "highest_filled_state_shares": {"O": 0.95, "Si": 0.0, "Hf": 0.05, "Ba": 0.0, "Mg": 0.0}, "lowest_empty_state_shares": {"O": 0.7, "Si": 0.25, "Hf": 0.0, "Ba": 0.04, "Mg": 0.01}, "threshold_shift_V": -2.748, "largest_force_left_eV_per_angstrom": 0.283, "dopants": {"Ba": {"effective_coordination_number": 5.58, "oxygen_bond_angstrom": 2.692, "share_of_its_oxygens_on_Si": 0.59, "share_of_its_oxygens_on_Hf": 0.44}, "Mg": {"effective_coordination_number": 4.43, "oxygen_bond_angstrom": 2.037, "share_of_its_oxygens_on_Si": 0.57, "share_of_its_oxygens_on_Hf": 0.61}}, "Si_O_Si_bridges": 39, "oxygens_on_one_Si": 18, "O_O_bonds": 0}, "structure_from_the_learned_potentials": {"cell_angstrom": [10.5, 10.5, 30.0], "elements": "O O O O O Si Si O Si Si Si O Si Si O O O Si O Si Si O O Si Si Si O O O O O Si O O O O O O O O Si O O O Si O O O O O O O O Si O O O Si Si O Si Si Si O Si O Si O O O O O Hf O O O Hf O Hf O O O O O O O Hf O O O Hf Hf O O O O Hf O O O O O O Hf Hf O Hf O Hf O O Hf O O Hf Hf O O Hf O Hf O Hf O Hf O Hf O O Hf O Hf O O Hf O O O O O O O Hf Hf O Ba O O Mg O Ba Ba Mg Ba O Mg Mg O Mg O O O O Ba O Ba Mg O", "tags": "101011000000111100101101001100010011001110100001010111001011010010110110211222221212112212212221212111111112222111222112211211122212121221211211111111111111111111111111", "positions_angstrom": [[8.242, 7.461, 11.335], [6.463, 9.793, 5.304], [7.726, 5.243, 12.644], [7.145, 3.904, 5.684], [2.297, 2.932, 14.137], [9.306, 0.78, 9.028], [5.062, 9.721, 6.142], [4.737, 3.018, 6.227], [2.286, 0.317, 6.221], [1.471, 7.931, 7.49], [6.609, 5.971, 8.577], [3.157, 4.156, 7.957], [2.96, 7.218, 13.91], [8.008, 5.832, 11.184], [1.459, 8.317, 9.065], [3.297, 5.686, 14.23], [5.326, 6.929, 8.202], [5.747, 4.28, 6.419], [4.174, 8.275, 14.06], [3.699, 2.698, 7.417], [0.574, 8.986, 10.267], [3.678, 0.977, 11.01], [3.79, 0.089, 5.585], [1.556, 5.58, 18.192], [8.681, 3.822, 6.252], [6.807, 9.943, 8.571], [9.831, 9.871, 9.664], [5.86, 10.195, 14.728], [4.597, 8.189, 6.032], [6.177, 4.528, 7.97], [0.676, 4.201, 8.596], [4.19, 2.295, 10.239], [8.748, 3.639, 7.872], [8.982, 10.395, 5.364], [1.625, 7.662, 14.677], [6.718, 5.851, 10.165], [1.889, 9.407, 6.933], [8.011, 6.479, 7.856], [9.746, 2.202, 9.793], [7.665, 0.78, 9.024], [2.163, 4.35, 9.259], [4.516, 2.015, 8.636], [2.662, 7.256, 12.227], [9.978, 0.842, 7.58], [9.97, 1.032, 5.965], [5.452, 10.163, 7.681], [8.366, 7.775, 5.541], [5.305, 3.11, 10.997], [2.732, 6.909, 7.238], [6.702, 7.638, 14.852], [0.962, 0.732, 5.357], [0.818, 5.328, 12.444], [2.606, 3.092, 10.244], [5.755, 8.717, 14.129], [9.45, 2.54, 5.605], [2.49, 1.681, 7.095], [1.409, 9.984, 11.186], [7.912, 9.303, 5.882], [7.396, 8.872, 11.472], [6.596, 9.126, 9.966], [9.066, 6.73, 6.596], [0.775, 2.317, 14.189], [4.341, 6.862, 6.892], [4.889, 5.607, 5.988], [1.44, 6.397, 11.487], [9.337, 5.275, 5.914], [9.691, 3.777, 9.174], [8.292, 10.064, 11.99], [0.046, 7.358, 6.926], [2.162, 5.734, 10.12], [9.076, 4.782, 10.333], [7.828, 9.237, 7.516], [9.647, 9.282, 23.157], [8.973, 7.928, 18.592], [6.083, 8.666, 12.446], [0.259, 0.532, 22.877], [6.978, 7.532, 24.248], [5.827, 2.282, 24.687], [4.387, 2.28, 23.167], [3.019, 9.274, 24.629], [6.423, 8.493, 17.595], [0.574, 5.782, 24.693], [1.774, 2.097, 20.408], [5.827, 5.785, 24.687], [0.526, 2.457, 17.398], [9.356, 2.387, 20.991], [6.979, 4.033, 24.253], [3.017, 5.777, 24.641], [4.164, 9.294, 21.072], [0.26, 4.03, 22.88], [9.644, 2.282, 23.159], [2.916, 7.636, 20.412], [2.982, 0.53, 22.682], [5.507, 4.03, 22.871], [3.018, 2.272, 24.646], [8.541, 2.166, 16.458], [9.645, 5.782, 23.156], [4.257, 2.174, 21.044], [0.575, 2.279, 24.696], [9.303, 7.448, 15.318], [0.304, 5.603, 17.091], [6.816, 0.481, 19.379], [9.465, 9.214, 20.982], [5.515, 2.009, 19.173], [8.317, 7.488, 20.498], [9.91, 0.651, 18.93], [8.232, 8.382, 16.78], [5.508, 7.528, 22.861], [4.39, 5.778, 23.166], [2.984, 7.518, 22.681], [8.266, 2.286, 24.625], [5.57, 9.292, 19.239], [6.73, 8.618, 20.602], [3.708, 5.743, 20.918], [1.727, 7.527, 24.266], [1.725, 4.027, 24.273], [8.235, 4.032, 22.668], [1.422, 4.347, 19.316], [6.808, 1.232, 15.73], [8.234, 0.536, 22.668], [6.976, 0.533, 24.25], [9.175, 3.914, 18.742], [2.914, 0.406, 20.599], [8.266, 9.283, 24.618], [3.092, 3.855, 20.505], [4.1, 0.43, 18.972], [0.103, 2.545, 19.409], [2.982, 4.02, 22.689], [0.576, 9.28, 24.694], [4.392, 9.278, 23.159], [4.172, 3.59, 18.885], [1.727, 0.528, 24.268], [8.319, 10.236, 16.033], [0.263, 7.533, 22.872], [8.19, 4.302, 20.514], [5.827, 9.282, 24.68], [8.267, 5.786, 24.62], [1.735, 9.386, 20.152], [8.237, 7.53, 22.665], [5.606, 2.004, 17.087], [7.163, 5.894, 19.9], [5.505, 0.532, 22.865], [9.388, 4.032, 16.68], [9.999, 0.709, 16.871], [7.886, 5.062, 16.07], [3.947, 8.99, 10.736], [10.449, 3.634, 14.805], [0.078, 9.254, 17.032], [1.51, 4.82, 14.167], [4.196, 7.782, 18.978], [10.313, 9.349, 13.657], [3.026, 2.707, 16.763], [8.404, 0.426, 20.603], [4.989, 4.007, 13.3], [0.605, 0.986, 15.127], [7.999, 6.192, 14.496], [1.761, 1.416, 11.427], [9.493, 5.834, 21.098], [0.54, 7.452, 16.295], [1.48, 6.969, 19.055], [0.325, 1.844, 12.694], [6.685, 2.377, 14.192], [0.338, 7.6, 11.123], [8.141, 2.297, 12.184], [2.855, 5.352, 17.288], [5.449, 5.819, 17.92], [0.048, 9.102, 19.189], [6.667, 3.176, 20.159]]}, "structure_after_r2SCAN": {"cell_angstrom": [10.5, 10.5, 30.0], "elements": "O O O O O Si Si O Si Si Si O Si Si O O O Si O Si Si O O Si Si Si O O O O O Si O O O O O O O O Si O O O Si O O O O O O O O Si O O O Si Si O Si Si Si O Si O Si O O O O O Hf O O O Hf O Hf O O O O O O O Hf O O O Hf Hf O O O O Hf O O O O O O Hf Hf O Hf O Hf O O Hf O O Hf Hf O O Hf O Hf O Hf O Hf O Hf O O Hf O Hf O O Hf O O O O O O O Hf Hf O Ba O O Mg O Ba Ba Mg Ba O Mg Mg O Mg O O O O Ba O Ba Mg O", "tags": "101011000000111100101101001100010011001110100001010111001011010010110110211222221212112212212221212111111112222111222112211211122212121221211211111111111111111111111111", "positions_angstrom": [[8.243, 7.308, 11.321], [6.463, 9.793, 5.304], [7.716, 4.969, 12.488], [7.145, 3.904, 5.684], [2.004, 2.339, 13.576], [9.342, 0.763, 9.043], [5.062, 9.721, 6.142], [4.737, 3.018, 6.227], [2.286, 0.317, 6.221], [1.471, 7.931, 7.49], [6.609, 5.971, 8.577], [3.157, 4.156, 7.957], [2.875, 6.772, 13.85], [8.008, 5.697, 11.111], [1.471, 8.312, 9.052], [3.137, 5.205, 13.86], [5.326, 6.929, 8.202], [5.747, 4.28, 6.419], [4.254, 7.567, 14.062], [3.699, 2.698, 7.417], [0.595, 8.944, 10.287], [3.684, 0.878, 10.937], [3.79, 0.089, 5.585], [1.402, 4.751, 17.568], [8.681, 3.822, 6.252], [6.807, 9.943, 8.571], [9.876, 9.875, 9.692], [5.618, 9.705, 14.551], [4.597, 8.189, 6.032], [6.177, 4.528, 7.97], [0.676, 4.201, 8.596], [4.173, 2.247, 10.252], [8.748, 3.639, 7.872], [8.982, 10.395, 5.364], [1.668, 7.231, 14.768], [6.685, 5.794, 10.148], [1.889, 9.407, 6.933], [8.011, 6.479, 7.856], [9.743, 2.197, 9.747], [7.688, 0.75, 9.05], [2.166, 4.304, 9.27], [4.516, 2.015, 8.636], [2.51, 7.163, 12.243], [9.978, 0.842, 7.58], [9.97, 1.032, 5.965], [5.452, 10.163, 7.681], [8.366, 7.775, 5.541], [5.309, 3.026, 11.019], [2.732, 6.909, 7.238], [6.852, 7.263, 14.538], [0.962, 0.732, 5.357], [0.648, 5.253, 12.439], [2.622, 3.054, 10.227], [5.714, 8.235, 13.966], [9.45, 2.54, 5.605], [2.49, 1.681, 7.095], [1.484, 9.842, 11.237], [7.912, 9.303, 5.882], [7.312, 8.665, 11.429], [6.593, 9.04, 9.908], [9.066, 6.73, 6.596], [0.437, 1.872, 13.813], [4.341, 6.862, 6.892], [4.889, 5.607, 5.988], [1.334, 6.286, 11.479], [9.337, 5.275, 5.914], [9.712, 3.747, 9.153], [8.143, 9.847, 12.03], [0.046, 7.358, 6.926], [2.128, 5.679, 10.134], [9.098, 4.795, 10.231], [7.828, 9.237, 7.516], [9.426, 8.625, 22.692], [8.931, 7.343, 18.17], [5.952, 8.303, 12.278], [0.039, -0.124, 22.412], [6.758, 6.875, 23.783], [5.606, 1.625, 24.222], [4.167, 1.624, 22.702], [2.798, 8.617, 24.165], [6.274, 7.873, 17.196], [0.354, 5.126, 24.228], [1.523, 1.428, 19.996], [5.607, 5.129, 24.222], [0.32, 1.914, 17.04], [9.06, 1.788, 20.542], [6.759, 3.376, 23.788], [2.797, 5.12, 24.176], [3.95, 8.63, 20.578], [0.04, 3.374, 22.416], [9.424, 1.626, 22.695], [2.754, 6.959, 19.869], [2.761, -0.126, 22.217], [5.287, 3.374, 22.406], [2.798, 1.616, 24.181], [8.353, 1.657, 16.044], [9.425, 5.126, 22.691], [4.039, 1.503, 20.571], [0.355, 1.623, 24.232], [9.345, 6.913, 15.136], [0.042, 4.962, 16.669], [6.585, -0.075, 18.925], [9.274, 8.629, 20.543], [5.25, 1.411, 18.746], [8.157, 6.887, 20.053], [9.616, 0.125, 18.547], [8.084, 7.848, 16.424], [5.288, 6.872, 22.397], [4.17, 5.122, 22.702], [2.764, 6.862, 22.216], [8.046, 1.629, 24.16], [5.392, 8.674, 18.806], [6.594, 8.072, 20.156], [3.477, 5.072, 20.392], [1.507, 6.871, 23.801], [1.505, 3.37, 23.808], [8.014, 3.375, 22.203], [1.201, 3.753, 18.881], [6.64, 0.742, 15.393], [8.014, -0.12, 22.203], [6.755, -0.124, 23.786], [8.917, 3.329, 18.344], [2.688, -0.266, 20.134], [8.046, 8.626, 24.153], [2.83, 3.179, 20.056], [3.861, -0.214, 18.482], [-0.135, 1.986, 19.031], [2.762, 3.363, 22.224], [0.356, 8.623, 24.229], [4.171, 8.622, 22.694], [3.786, 2.88, 18.382], [1.507, -0.128, 23.804], [8.159, 9.702, 15.677], [0.042, 6.876, 22.407], [7.922, 3.707, 20.095], [5.607, 8.625, 24.215], [8.046, 5.129, 24.155], [1.545, 8.682, 19.635], [8.017, 6.873, 22.2], [5.408, 1.525, 16.685], [6.983, 5.359, 19.434], [5.285, -0.124, 22.4], [9.107, 3.522, 16.328], [9.798, 0.21, 16.504], [7.591, 4.541, 15.665], [3.886, 8.864, 10.685], [10.226, 3.186, 14.493], [0.013, 8.857, 16.71], [1.4, 4.362, 14.124], [4.108, 7.099, 18.526], [10.259, 8.769, 13.571], [2.818, 1.677, 16.241], [8.149, -0.187, 20.178], [5.266, 4.039, 13.381], [0.402, 0.533, 14.754], [8.102, 5.758, 14.25], [1.85, 1.31, 11.68], [9.288, 5.192, 20.624], [0.507, 6.97, 16.359], [1.579, 6.255, 18.21], [-0.06, 1.482, 12.338], [6.421, 1.89, 13.884], [0.28, 7.511, 11.024], [7.875, 1.973, 11.919], [2.472, 4.262, 16.466], [5.263, 5.022, 17.636], [-0.21, 8.706, 18.818], [6.298, 2.798, 19.547]]}, "run_times": ["melt and quench of 2 cells with the learned potential PET-MAD, 64 runs (168 atoms): 2,081 to 5,093 s each on 4 vCPUs (AMD EPYC, Intel Xeon).", "r²SCAN relaxation, 127 runs (168 atoms): 87 to 958 s each on 16 vCPUs (AMD EPYC, Intel Xeon).", "HSE06 single point, 4 runs (168 atoms): 447 to 773 s each on 16 vCPUs (AMD EPYC, Intel Xeon)."]}